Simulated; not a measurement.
{"formula": "AgCd2GaSe4", "space_group": "Cm", "property": "Pockels effect", "method": {"name": "r²SCAN perturbation theory for χ⁽²⁾, the Raman tensors and the Born charges, and r²SCAN+rVV10 finite displacements for the vibrations at Γ, in a clamped cell at 0 K and at low optical frequency", "program": "The DFT code, with our own scripts for combining those by Veithen, Gonze and Ghosez's formula", "known_error": "The error of these figures isn't known, since our tests against measurement counted no such run."}, "notes": ["The remaining notes are on the crystal's structure and ground state.", "r²SCAN+rVV10 puts Cu's and Ag's filled d levels too high, so such a compound's gap is typically 0.6 to 1.1 eV too narrow, and can close."], "caution": "Some of these results are doubtful; see the notes after them.", "structure": {"cell": {"a": 15.322, "b": 4.169, "c": 7.362, "beta": 115.85}, "sites": [["Ag", "2a", 0, 0, 0], ["Cd", "2a", 0.2301, 0, 0.8917], ["Cd", "2a", 0.7533, 0, 0.4414], ["Ga", "2a", 0.4923, 0, 0.4619], ["Se", "2a", 0.0377, 0, 0.6782], ["Se", "2a", 0.3154, 0, 0.3036], ["Se", "2a", 0.5635, 0, 0.2344], ["Se", "2a", 0.8103, 0, 0.8243]], "relaxed_in": "r²SCAN+rVV10", "starting_structure": "a calculated one from the Materials Project"}, "values": {"largest_r_pm_per_V": null, "largest_n3r_pm_per_V": null, "largest_n3r_over_the_permittivity_along_the_field_pm_per_V": null}, "ground_state": {"method": "r²SCAN+rVV10", "program": "dft", "energy_above_hull_meV_per_atom": 50, "magnetic_order": "none"}, "notes_on_the_results": {"notes": ["This run failed a check, so its figures are only in these notes, as calculated, and aren't given as values. In r²SCAN+rVV10 the gap is only 0.12 eV, under our limit of 0.3 eV, below which a response of third order may be far off. In r²SCAN+rVV10 the least direct gap is only 0.12 eV, under our limit of 0.7 eV, below which a response of third order depends strongly on the gap, and may not be converged. In r²SCAN+rVV10 the least direct gap is only 0.12 eV, under our limit of 0.3 eV, below which the response to a field may not be converged.", "The electrons' response keeps r²SCAN's own gap, which is about 0.1 eV on its k-mesh, though a mesh can miss the band edges. The cell is clamped, as above its acoustic resonances, so the part that a piezoelectric strain adds is left out.", "r in pm/V, with its electrons' and its ions' parts in brackets, and x along a, y along b and z normal to both: r₆₂ = +30.9 (+29.6, +1.35), r₄₂ = +24.4 (+23.9, +0.45), r₂₁ = +19.3 (+21.2, −1.96), r₅₃ = −4.62 (−4.15, −0.47), r₁₁ = +4.12 (+3.08, +1.04), r₃₁ = −4.02 (−4.03, +0.01), and the other independent entries are smaller.", "The largest coefficient for any polarisation of the light and direction of the field is 40.9 pm/V, for light polarised at θ = 66° from z and φ = 53° from x, and a field at θ = 87° from z and φ = −106° from x. The clamped permittivity along that field is 14.7.", "Of that coefficient, taken as positive, the electrons give +39.1 pm/V and the ions +1.83. The ions' largest parts come from the vibrations at 261 cm⁻¹ (+1.49 pm/V, with its kinetic energy 62% on Ga and 38% on Se) and 36 cm⁻¹ (+1.01 pm/V, with 67% on Cd and 31% on Se).", "The electrons' refractive index n at low frequency is 2.756 for light polarised at θ = 84° from z and φ = 0° from x; 2.808 at θ = 6° from z and φ = 180° from x; 3.249 along b (x lies along a, and z is normal to a and b). A field E changes the refractive index n by −n³rE/2.", "The product n³r reaches 1135 pm/V, for about the same light and field as r.", "The ratio of n³r to the clamped permittivity along the field reaches 80.8 pm/V, for light polarised at θ = 71° from z and φ = 63° from x, and a field at θ = 86° from z and φ = −130° from x. There n is 3.088, the clamped permittivity is 13.3, and r is 36.4 pm/V, of which the electrons give +35.1 pm/V and the ions +1.29. The ions' largest parts come from the vibrations at 261 cm⁻¹ (+4.16 pm/V, with its kinetic energy 62% on Ga and 38% on Se) and 227 cm⁻¹ (−2.28 pm/V, with 59% on Ga and 41% on Se).", "The remaining notes are on the crystal's structure and ground state.", "Another structure of this formula, one from Alexandria in space group I-42m, lies 48 meV per atom below the crystal."]}, "run_times": {"this_property": ["r²SCAN DFPT Raman tensors and χ⁽²⁾ with their ground state (8 atoms, 108 k-points, 1,372-point k-mesh for the density and further k-points of its own for the field's response): 35 min on 16 vCPUs (Intel Xeon).", "r²SCAN+rVV10 finite-difference Γ-point phonons with their ground state (8 atoms, 200 k-points): 3.8 min on 16 vCPUs (AMD EPYC).", "r²SCAN DFPT permittivity and Born charges with their ground state (8 atoms, 200 k-points, 2,000-point k-mesh for the density and further k-points of its own for the field's response): 13 s on one H100 GPU.", "Together these used 10 vCPU-hours and 13 s of an H100."]}}